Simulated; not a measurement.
{"formula": "BaTm2S4", "space_group": "Pnma", "property": "Bader charges", "method": {"name": "r²SCAN+rVV10, with Bader's analysis of the density", "program": "our DFT code", "known_error": "In our tests on ten compounds of lanthanides with 4f in the core, our DFT code's charge on the lanthanide was 0.03 to 0.08 e higher than VASP's, and no other element's differed by more."}, "notes": ["A Bader charge is not an oxidation state: in a salt it's usually smaller, and in an alloy it also counts how the atoms share the space.", "Our own script averages the atoms' charges, and gives any maximum of the density on a bond between two like atoms of a non-metal or metalloid to those atoms.", "The remaining notes are on the crystal's structure and ground state.", "Tm is calculated as trivalent, with its 4f electrons held in the core, so their moment and levels are left out. Its PAW file is pslibrary's, regenerated with an added f projector that was set by agreement with VASP.", "Tm's empty 4f level may really lie below the conduction band, and narrow the gap.", "The gap in r²SCAN+rVV10 is usually too narrow, unless a real 4f level lies inside it."], "structure": {"cell": {"a": 12.129, "b": 3.967, "c": 14.312}, "sites": [["Ba", "4c", 0.2415, 0.25, 0.1628], ["Tm", "4c", 0.0655, 0.25, 0.3916], ["Tm", "4c", 0.079, 0.25, 0.899], ["S", "4c", 0.0819, 0.25, 0.5764], ["S", "4c", 0.2933, 0.25, 0.8405], ["S", "4c", 0.3771, 0.25, 0.5232], ["S", "4c", 0.4768, 0.25, 0.283]], "relaxed_in": "r²SCAN+rVV10", "starting_structure": "a calculated one from the Materials Project"}, "values": {"mean_charges_e": {"Ba": 1.48, "Tm": 1.99, "S": -1.36}, "mean_basin_volumes_Å3": {"Ba": 25.3, "Tm": 14.4, "S": 29.5}}, "ground_state": {"method": "r²SCAN+rVV10", "program": "our DFT code", "energy_above_hull_meV_per_atom": 0, "magnetic_order_without_4f_moments": "none"}, "run_times": {"this_property": ["Our DFT code, r²SCAN+rVV10 single point with Bader charges (28 atoms, 56 k-points): 26 s on 16 vCPUs (AMD EPYC)."]}}